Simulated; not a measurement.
{"material": "La(111) on ZrC(001) (rock salt structure)", "family": "metal films on conducting carbides and nitrides", "design": {"metal": "La(111)", "substrate": "ZrC(001)"}, "interface": "La(111) on ZrC(001) (rock salt structure)", "metal_structure": "fcc", "model": "A clean film on a clean face, at 0 K. It is strained to a common cell with at least six of its atoms to a layer, and never to a smaller one or a multiple of that, even where the two lattices match, so it usually meets the face at many different sites. The work of adhesion is the work to part them, or twice the metal's surface energy if that is less. The contact angle follows from it by the Young–Dupré equation.", "method": "r²SCAN+rVV10 with PAW at 450 eV, in the DFT code. The learned potential PET-MAD searched for the face's reconstruction and the film's placing, and DFT relaxed the lowest that it found, with the ceramic's lower half held and the film's outer layers rigid. There is no dipole correction. Each material's crystal and surface energy, and an insulator's band edges, were calculated once beforehand, and aren't among this design's timed runs.", "check_against_measurements": {"summary": "The work of adhesion was compared with published wetting, mostly read at second hand (Samsonov 1980, Xiao 1996, Nicholas 1998, Frage 2002, and others). Nearly all is of liquid drops, whose works were divided by 0.78, the median ratio of the liquids' measured tensions to the calculated surface energies. Only six pairs on these crystals were scored, too few for a verdict. Changes between Ag, Cu, Co and Ni on TiN were 0.89 J/m² off, against 1.68 for predicting none. The one change of substrate was 2.7 J/m² off, against a single doubtful angle for Co on ZrN, so the least change is supported only for a change of metal. On TiN and TiC, Ag, Cu, Co and Sn came out 0.5 to 1.2 J/m² too high. Pairs that reacted in the laboratory or were disputed were left out, though some are allowed here, such as Co on TiC. The angle was not scored, and the height is unchecked. Those six are all on the rock salt structure. Two that were found later, Cu on Mo₂C and Ag on Ti₂SnC, were missed by 0.1 and 0.2 J/m². The second was calculated to wet fully, so its value is just twice silver's surface energy. The other structures are unchecked, as are films of Sb, Bi and compounds.", "properties": {"work of adhesion": {"bar": "missed, with an error in a change of 1.30 J/m² where at most 0.45 was allowed, on 4 independent changes where 8 were needed", "least_change_taken_as_resolved": "1.5 J/m²"}}}, "work_of_adhesion_J_per_m2": 1.7, "work_to_part_J_per_m2": 2.1, "work_to_part_before_sides_relax_J_per_m2": 2.48, "work_to_part_by_PET_MAD_J_per_m2": 2.11, "given_back_as_sides_relax_J_per_m2": {"film": 0.27, "ceramic": 0.11}, "contact_angle_degrees": 0, "metal_surface_energy_J_per_m2": 0.85, "ceramic_surface_energy_mean_of_both_faces_J_per_m2": 2.0, "first_layer_above_highest_ceramic_atom_angstrom": 2.53, "first_layer_to_nearest_ceramic_atom": {"La–Zr": {"least_angstrom": 3.28, "mean_angstrom": 3.43, "film_atoms": 9, "film_atoms_near_the_least": 9, "near_means_within_angstrom": 0.35}, "La–C": {"least_angstrom": 2.56, "mean_angstrom": 2.66, "film_atoms": 9, "film_atoms_near_the_least": 9, "near_means_within_angstrom": 0.35}}, "in_the_top_angstrom_of_a_cell_of_the_bare_face": "1 C and 1 Zr", "area_angstrom2": 110.6, "film_principal_strains": [0.0382, -0.001], "angle_as_laid_between_film_shortest_in_plane_bond_and_face_shortest_repeat_degrees": 0.0, "k_mesh": [4, 2, 1], "structure_relaxed_by_PET_MAD": {"cell_angstrom": [[-6.651, 0.0, 0.0], [-3.326, -16.628, 0.0], [0.0, 0.0, 29.548]], "elements": ["Zr", "Zr", "Zr", "Zr", "Zr", "Zr", "Zr", "Zr", "Zr", "Zr", "C", "C", "C", "C", "C", "C", "C", "C", "C", "C", "Zr", "Zr", "Zr", "Zr", "Zr", "Zr", "Zr", "Zr", "Zr", "Zr", "C", "C", "C", "C", "C", "C", "C", "C", "C", "C", "Zr", "Zr", "Zr", "Zr", "Zr", "Zr", "Zr", "Zr", "Zr", "Zr", "C", "C", "C", "C", "C", "C", "C", "C", "C", "C", "Zr", "Zr", "Zr", "Zr", "Zr", "Zr", "Zr", "Zr", "Zr", "Zr", "C", "C", "C", "C", "C", "C", "C", "C", "C", "C", "La", "La", "La", "La", "La", "La", "La", "La", "La", "La", "La", "La", "La", "La", "La", "La", "La", "La", "La", "La", "La", "La", "La", "La", "La", "La", "La", "La", "La", "La", "La", "La", "La", "La", "La", "La"], "positions_angstrom": [[-4.988, -11.639, 5.564], [-4.988, -8.314, 5.564], [-4.988, -4.988, 5.564], [-4.988, -1.663, 5.564], [-8.314, -11.639, 5.564], [-1.663, -8.314, 5.564], [-1.663, -4.988, 5.564], [-1.663, -1.663, 5.564], [-4.988, -14.965, 5.564], [-8.314, -14.965, 5.564], [-6.651, -13.303, 5.5], [-6.651, -9.978, 5.5], [-6.651, -6.652, 5.5], [-6.651, -3.326, 5.5], [-3.325, -13.303, 5.5], [-3.325, -9.978, 5.5], [-3.325, -6.652, 5.5], [-3.325, -3.326, 5.5], [-3.325, -0.001, 5.5], [-6.651, -0.001, 5.5], [-6.651, -13.302, 7.834], [-6.651, -9.977, 7.834], [-6.651, -6.651, 7.834], [-6.651, -3.326, 7.834], [-3.326, -13.302, 7.834], [-3.326, -9.977, 7.834], [-3.326, -6.651, 7.834], [-3.326, -3.326, 7.834], [-3.326, 0.0, 7.834], [0.0, 0.0, 7.834], [-4.988, -11.639, 7.834], [-4.988, -8.314, 7.834], [-4.988, -4.988, 7.834], [-4.988, -1.663, 7.834], [-8.314, -11.639, 7.834], [-1.663, -8.314, 7.834], [-1.663, -4.988, 7.834], [-1.663, -1.663, 7.834], [-4.988, -14.965, 7.834], [-8.314, -14.965, 7.834], [-4.985, -11.635, 10.153], [-4.985, -8.313, 10.169], [-4.985, -4.987, 10.171], [-4.985, -1.666, 10.156], [-8.311, -11.635, 10.154], [-1.661, -8.313, 10.171], [-1.661, -4.986, 10.17], [-1.66, -1.665, 10.154], [-4.984, -14.963, 10.14], [-8.311, -14.963, 10.137], [-6.654, -13.304, 10.194], [-6.652, -9.98, 10.217], [-6.65, -6.652, 10.223], [-6.648, -3.325, 10.22], [-3.318, -13.304, 10.196], [-3.322, -9.982, 10.219], [-3.325, -6.654, 10.223], [-3.326, -3.327, 10.218], [-3.328, -0.0, 10.195], [0.006, 0.0, 10.196], [-6.641, -13.312, 12.398], [-6.643, -9.996, 12.437], [-6.652, -6.651, 12.445], [-6.655, -3.304, 12.442], [-3.329, -13.311, 12.402], [-3.332, -9.999, 12.439], [-3.329, -6.652, 12.446], [-3.319, -3.308, 12.441], [-3.312, 0.013, 12.398], [-6.657, 0.014, 12.4], [-4.982, -11.649, 12.578], [-4.981, -8.318, 12.608], [-4.981, -4.98, 12.624], [-4.978, -1.649, 12.635], [-8.306, -11.655, 12.659], [-1.656, -8.322, 12.622], [-1.655, -4.985, 12.614], [-1.654, -1.652, 12.582], [-4.98, -14.963, 12.553], [-8.304, -14.964, 12.66], [-1.753, -5.39, 15.231], [-5.051, -4.379, 15.202], [-1.745, -1.818, 15.216], [-1.721, -8.967, 15.18], [-5.071, -7.933, 15.226], [-1.71, -12.822, 15.169], [-5.064, -11.523, 15.214], [-8.349, -17.253, 15.128], [-5.035, -14.965, 15.14], [-3.09, -5.823, 18.078], [0.199, -3.672, 18.031], [-3.138, -2.1, 18.033], [-3.116, -9.53, 18.005], [0.218, -7.37, 18.066], [-3.344, -13.087, 18.429], [-6.516, -11.092, 18.017], [-3.281, -16.65, 18.223], [-6.554, -14.917, 17.913], [-7.836, -5.619, 21.028], [-4.51, -3.772, 21.028], [-1.185, -1.924, 21.028], [-7.836, -9.314, 21.028], [-4.51, -7.467, 21.028], [-7.836, -13.009, 21.028], [-4.51, -11.162, 21.028], [-7.836, -16.704, 21.028], [-4.51, -14.857, 21.028], [-3.402, -5.619, 24.048], [-6.727, -3.772, 24.048], [-3.402, -1.924, 24.048], [-3.402, -9.314, 24.048], [-6.727, -7.467, 24.048], [-3.402, -13.009, 24.048], [-6.727, -11.162, 24.048], [-10.053, -16.704, 24.048], [-6.727, -14.857, 24.048]]}, "structure_relaxed_by_DFT": {"cell_angstrom": [[-6.651, 0.0, 0.0], [-3.326, -16.628, 0.0], [0.0, 0.0, 29.548]], "elements": ["Zr", "Zr", "Zr", "Zr", "Zr", "Zr", "Zr", "Zr", "Zr", "Zr", "C", "C", "C", "C", "C", "C", "C", "C", "C", "C", "Zr", "Zr", "Zr", "Zr", "Zr", "Zr", "Zr", "Zr", "Zr", "Zr", "C", "C", "C", "C", "C", "C", "C", "C", "C", "C", "Zr", "Zr", "Zr", "Zr", "Zr", "Zr", "Zr", "Zr", "Zr", "Zr", "C", "C", "C", "C", "C", "C", "C", "C", "C", "C", "Zr", "Zr", "Zr", "Zr", "Zr", "Zr", "Zr", "Zr", "Zr", "Zr", "C", "C", "C", "C", "C", "C", "C", "C", "C", "C", "La", "La", "La", "La", "La", "La", "La", "La", "La", "La", "La", "La", "La", "La", "La", "La", "La", "La", "La", "La", "La", "La", "La", "La", "La", "La", "La", "La", "La", "La", "La", "La", "La", "La", "La", "La"], "positions_angstrom": [[-4.988, -11.639, 5.564], [-4.988, -8.314, 5.564], [-4.988, -4.988, 5.564], [-4.988, -1.663, 5.564], [-8.314, -11.639, 5.564], [-1.663, -8.314, 5.564], [-1.663, -4.988, 5.564], [-1.663, -1.663, 5.564], [-4.988, -14.965, 5.564], [-8.314, -14.965, 5.564], [-6.651, -13.303, 5.5], [-6.651, -9.978, 5.5], [-6.651, -6.652, 5.5], [-6.651, -3.326, 5.5], [-3.325, -13.303, 5.5], [-3.325, -9.978, 5.5], [-3.325, -6.652, 5.5], [-3.325, -3.326, 5.5], [-3.325, -0.001, 5.5], [-6.651, -0.001, 5.5], [-6.651, -13.302, 7.834], [-6.651, -9.977, 7.834], [-6.651, -6.651, 7.834], [-6.651, -3.326, 7.834], [-3.326, -13.302, 7.834], [-3.326, -9.977, 7.834], [-3.326, -6.651, 7.834], [-3.326, -3.326, 7.834], [-3.326, 0.0, 7.834], [0.0, 0.0, 7.834], [-4.988, -11.639, 7.834], [-4.988, -8.314, 7.834], [-4.988, -4.988, 7.834], [-4.988, -1.663, 7.834], [-8.314, -11.639, 7.834], [-1.663, -8.314, 7.834], [-1.663, -4.988, 7.834], [-1.663, -1.663, 7.834], [-4.988, -14.965, 7.834], [-8.314, -14.965, 7.834], [-4.987, -11.637, 10.152], [-4.986, -8.31, 10.162], [-4.986, -4.984, 10.162], [-4.987, -1.661, 10.147], [-8.313, -11.642, 10.147], [-1.661, -8.318, 10.161], [-1.661, -4.993, 10.162], [-1.662, -1.667, 10.152], [-4.988, -14.965, 10.14], [-8.312, -14.965, 10.139], [-6.653, -13.303, 10.192], [-6.651, -9.979, 10.206], [-6.648, -6.652, 10.211], [-6.647, -3.324, 10.208], [-3.322, -13.302, 10.189], [-3.321, -9.978, 10.207], [-3.323, -6.651, 10.21], [-3.326, -3.324, 10.206], [-3.328, -0.0, 10.191], [0.004, -0.001, 10.189], [-6.643, -13.316, 12.415], [-6.643, -9.992, 12.441], [-6.65, -6.649, 12.452], [-6.657, -3.309, 12.445], [-3.332, -13.315, 12.41], [-3.33, -9.995, 12.444], [-3.325, -6.653, 12.451], [-3.32, -3.312, 12.441], [-3.318, 0.012, 12.414], [-6.658, 0.012, 12.408], [-4.984, -11.644, 12.58], [-4.979, -8.314, 12.617], [-4.98, -4.978, 12.627], [-4.981, -1.646, 12.666], [-8.306, -11.656, 12.663], [-1.652, -8.324, 12.627], [-1.654, -4.988, 12.616], [-1.658, -1.659, 12.581], [-4.985, -14.966, 12.571], [-8.312, -14.966, 12.638], [-1.695, -5.389, 15.233], [-4.997, -4.35, 15.208], [-1.703, -1.793, 15.181], [-1.68, -8.966, 15.205], [-5.005, -7.93, 15.227], [-1.714, -12.809, 15.223], [-5.018, -11.523, 15.178], [-8.368, -17.123, 15.212], [-4.941, -14.978, 15.134], [-3.061, -5.783, 18.248], [0.23, -3.711, 18.21], [-3.11, -2.074, 18.116], [-3.008, -9.51, 18.142], [0.25, -7.427, 18.236], [-3.235, -13.094, 18.319], [-6.41, -11.101, 18.135], [-3.216, -16.712, 18.334], [-6.491, -14.911, 18.041], [-7.901, -5.617, 21.217], [-4.576, -3.769, 21.217], [-1.25, -1.922, 21.217], [-7.901, -9.312, 21.217], [-4.576, -7.464, 21.217], [-7.901, -13.007, 21.217], [-4.576, -11.159, 21.217], [-7.901, -16.702, 21.217], [-4.576, -14.854, 21.217], [-3.467, -5.617, 24.237], [-6.793, -3.769, 24.237], [-3.467, -1.922, 24.237], [-3.467, -9.312, 24.237], [-6.793, -7.464, 24.237], [-3.467, -13.007, 24.237], [-6.793, -11.159, 24.237], [-10.118, -16.702, 24.237], [-6.793, -14.854, 24.237]]}, "work_of_adhesion_is_capped": "The calculated work to part is larger than the metal's own work of cohesion, so the work of adhesion is the latter. The work to part is the interface's, and a margin of under about 0.1 J/m² doesn't settle which would break first.", "notes_on_the_results": {"warnings": ["Relaxed from where they part, the two sides would give 2.19 J/m². The work to part is less, since a side lies lower when it's relaxed as it was first made."]}, "run_times": ["search of a film's placings with PET-MAD (116 atoms): 69 s on 16 vCPUs (AMD EPYC).", "r²SCAN+rVV10 relaxation of a slab, 5 runs (36 to 116 atoms): 64 to 694 s each on 16 vCPUs (AMD EPYC, Intel Xeon)."]}